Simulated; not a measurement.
{"formula": "AgPd2Te2", "space_group": "C2/m", "property": "optical response and colour of a metal", "method": {"name": "r²SCAN", "program": "dft", "known_error": "In our tests on 21 metals, its reflectance near 633 nm missed the measured one by 4 percentage points in the median, but by 19 to 28 in copper, TiN and AuAl₂, and in an earlier test by 38 in VN."}, "notes": ["The spectrum is that of independent particles, without local fields or spin–orbit coupling. The free electrons' damping isn't calculated, but taken as 0.1 eV. The transitions between bands are smeared by 0.1 eV, and their lifetimes, which would smooth peaks and dips, are left out.", "A reflectance is a flat surface's at normal incidence, and the colour is that of its mirror reflection in daylight. They and ε are means over polarisations. The film is free-standing and has that mean ε, and the sunlight is AM1.5G. The sphere is far smaller than the wavelength, and a value for a range is a mean over photon energy. The dip is the lowest clear local minimum from 390 to 750 nm, and its place is only rough.", "r²SCAN puts the filled d bands of Ag too high, so any transitions from them begin too low, in a true metal by some tenths of an eV.", "The lowest plasmon is taken as the first energy at which ε₁ rises through zero with an ε₂ under 2, or under 5 if that zero is sharp. The strongest peak of energy loss can lie far higher. Over 8 eV ε₁ often grazes zero, so the plasmon can be many eV wide, and another zero could have counted. Its energy hasn't been tested against measurement."], "values": {"unscreened_plasma_energy_of_free_electrons_eV": 5.24, "least_unscreened_plasma_energy_over_polarisations_eV": 5.02, "polarisation_of_plasmon_and_onset": "in the direction in which the crystal conducts best", "lowest_plasmon_eV": 12.2, "interband_onset_eV": null, "reflectance_percent": {"450 nm": 32, "550 nm": 46, "633 nm": 58, "650 nm": 61}, "permittivity_at_633_nm": {"ε1": -6.2, "ε2": 6.2}, "dip_in_reflectance": {"wavelength_nm": 490, "reflectance_percent": 30}, "interband_ε2": {"0.5 eV": 43, "0.75 eV": 45, "1 eV": 29, "1.25 eV": 22, "1.5 eV": 12, "2 eV": 5.9, "3 eV": 7.1, "5 eV": 7.2}, "plasmonic_quality_−ε1/ε2_at_633_nm": 0.99, "colour_CIELAB": {"L*": 74, "a*": 11, "b*": 18, "C*": 21}, "sunlight_absorbed_by_an_opaque_piece_percent": 38, "daylight_through_a_10_nm_film_percent": 61, "width_of_hyperbolic_range_eV": 0.0, "absorption_of_a_small_sphere_in_water_um2_per_um3": {"400 to 700 nm": 30, "700 to 1350 nm": 5.7}, "mean_interband_ε2_from_800_to_2500_nm": 30}, "structure": {"cell": {"a": 7.861, "b": 4.562, "c": 6.115, "beta": 90.11}, "sites": [["Ag", "2a", 0, 0, 0], ["Pd", "4i", 0.334, 0, 0.1736], ["Te", "4i", 0.3315, 0, 0.7122]], "relaxed_in": "r²SCAN", "starting_structure": "a calculated one from the Alexandria database"}, "ground_state": {"method": "r²SCAN", "program": "dft", "energy_above_hull_meV_per_atom": 111, "magnetic_order": "none"}, "notes_on_the_results": {"notes": ["The free electrons' plasma energy is 5.24 eV (5.6 along c, 5.0 along b and 5.0 along a). The plasmon is given for light polarised in the direction in which the crystal conducts best. That polarisation's ε₁ first rises through zero at 3.43 eV, but with an ε₂ of 5.4 that is too damped to count as a plasmon. The lowest zero that is sharp, or has little loss, is the plasmon at 12.20 eV.", "Up to 8 eV, the mean ε₂ of the transitions between bands has a local peak of 9.0 at 4.5 eV. For light polarised in the direction in which the crystal conducts best, the ε₂ of the transitions between bands is already over 1 at 0.3 eV, the lowest energy that is looked at, so no onset is given. A clear window, in which it stays under 1 just above the plasmon, is looked for only where the plasmon lies under 5 eV.", "At 633 nm, by axis, ε is −12 + 7.3i along c, −3.4 + 5.8i along b and −3.1 + 5.7i along a. Depending on the polarisation, the reflectance runs from 49 to 76%, a contrast of 28 points by the unrounded values.", "Between 0.5 and 5 eV, a small sphere of it in water absorbs with its most prominent peak at 2.40 eV, where its cross-section for each volume is 38 μm² per μm³ and ε is −4.4 + 3.4i for the polarisation that absorbs most. By 5 eV that cross-section has risen further, to 56. The sphere's plasmon needs ε₁ near −3.5 and a small ε₂.", "From 2.29 eV to 3.42 eV, ε₁ is negative for one polarisation and positive for another, and that is the widest of several such stretches. But to count as hyperbolic it has to be larger in size than ε₂ in both, and no such range is 0.05 eV wide. Within that stretch it comes nearest at 2.47 eV, where ε is −3.1 + 3.8i along c and 3.1 + 4.1i along b.", "The remaining notes are on the crystal's structure and ground state.", "The crystal's structure is within 0.1 Å of space group P-3m1."]}, "run_times": {"this_property": ["r²SCAN single point with independent-particle optics (5 atoms, 576 k-points, 144-point k-mesh for the optics, 87 bands, k·p interpolation between the k-points): 78 s on 4 vCPUs (Intel Xeon)."]}}